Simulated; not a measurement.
{"material": "amorphous As₁₀Te₉₀", "family": "selector and phase-change alloys", "design": {"base": "Te", "second": "As", "second_percent": 10, "third": null, "third_percent": 0, "fourth": null, "fourth_percent": 0}, "nominal_atomic_percent": {"As": 10.0, "Te": 90.0}, "method": "One cell of this glass, which learned potentials quenched from the melt and DFT then relaxed. One cell's values scatter about the glass's. The melts were cooled under a load, which was chosen to bring six trial glasses near their measured densities. So fast a quench leaves more disorder than a real glass has, and the composition may really crystallise or unmix. VASP then calculated the cells in r²SCAN+rVV10 at one k-point, without spin. A learned potential proposes how the ions follow a strain or a field, and directions in which it slides are pinned. That can leave one cell's modulus a fifth too high. The moduli are Voigt's averages, an upper bound. Neighbours are counted within 0.4 Å of the sum of their covalent radii but not across four-membered rings, and their means are over the atoms. The mean bond length averages each kind of bond's median. The formation energy is from the elements' crystals and molecules, with no correction. The electrons' responses are plain r²SCAN's. The spectrum is of independent electrons on a finer mesh, with the empty bands raised by HSE06's shift. Tauc's line is fitted where α is 100,000 to 400,000 per cm. The index is at 1550 nm, from that spectrum alone. The index leaves out the defects' absorption, below the Tauc gap or under 0.25 eV in r²SCAN. A nearly gapless cell's index can be a fifth from the others'.", "check_against_measurements": {"summary": "Against measurements on chalcogenide films and glasses, this method's mean error, and its root-mean-square error in a change, were: density 3% low and 4% (32 cases, and 1 with no value); Young's modulus 14% low and 20% (32 cases); index 7% high and 11% (18 cases); dielectric constant κ 4% high and 24% (8 cases, and 2 with no value); Tauc gap 22% low and 29% (27 cases). Over amorphous materials of all sorts, they were 1% high and 2% for 50 bond lengths, and 1% high and 13% for 53 coordination numbers. Between like materials the Tauc gap did no better than predicting no change. There were too few cases to judge dielectric constant κ. No formation energy or thermal conductivity was compared.", "properties": {"density": {"bar": "met", "least_change_taken_as_resolved": "10%"}, "Young's modulus": {"bar": "missed, with an error in a change of 20%, against a bar of 13% and 44% for predicting no change", "least_change_taken_as_resolved": "22%"}, "refractive index": {"bar": "missed, with an error in a change of 11%, against a bar of 3.5% and 22% for predicting no change", "least_change_taken_as_resolved": "13%"}, "mean bond length": {"bar": "missed, with an error in a change of 2.7% among films, against a bar of 2% and 22% for predicting no change", "least_change_taken_as_resolved": "4%"}, "mean coordination number": {"bar": "missed, with an error in a change of 13% (15% among films), against a bar of 10% and 69% for predicting no change", "least_change_taken_as_resolved": "17%"}}, "failed": {"Tauc gap, between like materials": "an error in a change of 29%, against a bar of 9% and 24% for predicting no change"}}, "atoms_in_the_cell": {"As": 10, "Te": 90}, "density_g_per_cm3": 5.638, "youngs_modulus_gpa": 18.536, "mean_coordination": 2.24, "mean_bond_length_angstrom": 2.791, "formation_energy_ev_per_atom": 0.126, "bulk_modulus_gpa": 13.842, "shear_modulus_gpa": 7.259, "failures": [], "structure_from_the_learned_potential": {"cubic_cell_side_angstrom": 15.145, "positions_angstrom": {"As": [[9.948, 6.466, 6.8], [8.996, 2.749, 1.821], [1.733, 5.871, 8.008], [4.312, 2.084, 5.125], [9.034, 12.527, 0.079], [8.705, 1.121, 5.807], [7.444, 0.49, 3.753], [3.998, 15.104, 1.688], [0.517, 14.952, 10.16], [3.134, 2.802, 14.831]], "Te": [[1.296, 6.073, 5.44], [0.137, 11.5, 7.766], [2.357, 3.352, 2.147], [9.736, 5.275, 11.156], [8.56, 13.061, 7.358], [6.715, 10.657, 10.002], [6.941, 11.934, 5.31], [12.542, 13.717, 8.5], [5.625, 2.767, 7.253], [8.492, 15.039, 14.813], [9.924, 4.508, 3.507], [14.751, 0.235, 3.52], [4.221, 11.189, 6.9], [4.414, 11.274, 2.701], [4.951, 4.321, 2.934], [14.233, 5.988, 2.417], [1.091, 8.239, 9.03], [6.482, 13.563, 9.103], [7.48, 14.589, 12.216], [7.87, 3.642, 5.373], [1.046, 7.411, 11.762], [7.06, 7.798, 3.441], [14.51, 8.083, 5.642], [7.426, 10.036, 1.858], [12.062, 7.536, 3.455], [12.078, 13.176, 5.602], [8.373, 8.569, 7.02], [1.552, 9.893, 5.892], [5.508, 1.765, 0.272], [15.048, 1.666, 1.015], [12.962, 3.558, 2.208], [7.663, 8.962, 14.272], [1.773, 8.825, 0.402], [0.013, 2.639, 4.835], [12.977, 4.969, 6.702], [10.225, 9.353, 9.694], [5.304, 14.742, 5.037], [11.531, 12.678, 14.332], [2.11, 2.054, 6.589], [4.683, 8.367, 4.898], [2.603, 1.363, 10.239], [12.319, 10.492, 6.521], [12.34, 4.025, 14.342], [11.105, 2.782, 8.101], [14.768, 0.072, 12.641], [4.694, 14.912, 13.065], [5.034, 12.991, 0.497], [5.319, 6.509, 1.218], [14.573, 12.409, 12.546], [11.044, 13.111, 11.658], [11.896, 7.124, 8.349], [6.658, 4.764, 13.472], [4.31, 5.014, 9.946], [10.242, 7.008, 1.39], [8.798, 4.615, 8.471], [9.468, 1.066, 9.71], [13.789, 1.046, 8.638], [11.319, 0.89, 11.734], [10.879, 9.236, 14.928], [9.491, 3.647, 14.579], [7.973, 8.215, 11.156], [5.123, 5.823, 6.108], [6.357, 6.679, 8.489], [13.946, 10.552, 2.496], [14.781, 4.467, 8.834], [4.306, 7.873, 11.934], [7.677, 11.66, 13.127], [3.483, 12.975, 11.321], [13.335, 7.499, 12.324], [4.076, 9.626, 9.596], [6.039, 3.296, 11.2], [1.81, 3.893, 11.142], [2.028, 11.534, 13.122], [15.134, 3.337, 13.498], [3.879, 5.314, 14.102], [11.165, 1.218, 4.869], [4.344, 9.272, 14.399], [13.647, 9.112, 15.005], [8.47, 13.269, 3.363], [10.791, 0.739, 2.103], [0.457, 12.532, 1.307], [2.068, 15.038, 14.982], [10.101, 9.69, 4.995], [12.522, 9.929, 11.212], [1.048, 6.243, 14.694], [11.601, 12.028, 2.764], [2.229, 12.912, 3.391], [3.547, 13.778, 7.726], [12.082, 3.828, 11.418], [0.911, 13.962, 6.788]]}}, "structure_relaxed_by_dft": {"cubic_cell_side_angstrom": 15.331, "positions_angstrom": {"As": [[10.065, 6.52, 6.634], [8.892, 2.838, 1.602], [1.925, 5.342, 8.185], [4.314, 2.17, 5.314], [9.127, 12.583, 0.234], [8.666, 1.374, 5.746], [7.522, 0.569, 3.691], [3.694, 0.075, 1.799], [0.353, 15.266, 10.491], [3.153, 2.906, 15.191]], "Te": [[1.373, 5.756, 5.647], [0.477, 11.134, 8.106], [2.207, 3.436, 2.275], [9.971, 5.551, 11.022], [8.643, 13.384, 7.422], [7.014, 11.156, 10.362], [7.176, 12.196, 5.353], [12.569, 14.004, 8.561], [5.551, 3.035, 7.445], [8.345, 15.042, 15.16], [9.676, 4.644, 3.314], [14.532, 0.223, 3.529], [4.484, 11.248, 7.112], [3.891, 11.591, 3.094], [4.648, 4.507, 3.255], [14.577, 5.873, 2.65], [1.858, 7.878, 9.009], [6.685, 13.873, 9.295], [7.27, 14.584, 12.632], [7.746, 3.85, 5.243], [1.641, 7.624, 11.809], [6.922, 7.828, 3.857], [14.852, 7.835, 5.885], [7.604, 10.104, 2.358], [12.409, 7.566, 3.421], [12.703, 13.393, 5.816], [8.6, 8.675, 6.876], [1.518, 9.785, 5.808], [5.389, 1.737, 0.509], [15.193, 1.507, 1.019], [13.026, 3.778, 1.86], [8.05, 9.096, 15.095], [2.548, 8.989, 1.104], [15.324, 2.444, 4.994], [13.143, 4.948, 6.774], [10.214, 9.49, 9.241], [5.418, 15.067, 5.12], [11.403, 12.651, 14.127], [2.06, 1.63, 6.612], [4.49, 8.525, 5.153], [2.305, 1.691, 10.542], [12.69, 10.677, 6.562], [12.761, 4.186, 14.326], [11.126, 2.82, 8.022], [14.414, 15.277, 12.805], [4.468, 15.223, 12.441], [5.083, 13.27, 1.173], [5.465, 6.491, 1.421], [14.094, 12.596, 11.975], [10.423, 13.342, 11.681], [11.984, 7.332, 8.201], [7.114, 4.556, 14.024], [4.954, 5.373, 10.651], [10.695, 7.078, 1.293], [8.905, 4.748, 8.428], [9.509, 0.994, 9.583], [13.914, 1.066, 8.775], [11.16, 0.922, 11.769], [11.301, 9.138, 14.823], [9.739, 3.559, 14.506], [8.426, 8.452, 11.133], [5.069, 5.93, 6.538], [6.576, 6.884, 8.827], [14.471, 10.182, 2.165], [14.826, 4.58, 9.04], [4.598, 8.304, 12.672], [7.494, 11.552, 13.762], [3.217, 12.994, 11.347], [13.882, 7.55, 11.985], [4.572, 9.977, 9.6], [6.326, 3.231, 11.666], [1.688, 4.312, 11.482], [1.302, 11.641, 12.945], [15.315, 3.139, 13.525], [3.949, 5.379, 14.527], [11.122, 1.561, 4.862], [3.841, 10.392, 14.325], [14.121, 8.868, 14.58], [8.807, 13.594, 3.561], [10.731, 0.903, 2.125], [0.357, 12.546, 1.114], [1.855, 15.146, 15.183], [10.721, 10.303, 4.524], [13.231, 9.735, 10.492], [1.428, 6.867, 15.047], [12.248, 11.794, 2.719], [1.615, 13.247, 3.472], [3.746, 13.869, 8.022], [12.079, 3.747, 11.269], [1.061, 13.645, 7.197]]}}, "run_times": ["melt and quench on a learned NEP in LAMMPS, and an anneal on PET-MAD-S 1.6, 6 runs (100 atoms): 594 to 821 s each on 4 vCPUs (Intel Xeon).", "r²SCAN+rVV10 relaxation in VASP, 5 runs (100 atoms): 891 to 3,863 s each on 16 vCPUs (AMD EPYC, Intel Xeon).", "a step, with no result, 3 runs: 58 to 136 s each on 16 vCPUs (AMD EPYC, Intel Xeon).", "r²SCAN+rVV10 elastic constants in VASP, 5 runs (100 atoms): 1,072 to 2,353 s each on 16 vCPUs (AMD EPYC, Intel Xeon).", "HSE06 levels in VASP, 3 runs (100 atoms): 235 to 331 s each on 16 vCPUs (Intel Xeon).", "r²SCAN optical spectrum in VASP, 3 runs (100 atoms): 438 to 918 s each on 16 vCPUs (AMD EPYC, Intel Xeon)."]}